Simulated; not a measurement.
{"formula": "GaAl3O6", "space_group": "R-3", "property": "point defect", "of": {"defect": "Si on Al's site", "site": ["Al", "6c", 0, 0, 0.3246]}, "method": {"name": "DD-RSH-CAM supercell at one k-point, with the atoms held where r²SCAN left them after a search in PBEsol, and corrected for its size", "program": "VASP 6.6.1, with our DFT code for the band gap and the permittivities, and pydefect 0.10.1 for the correction", "known_error": "Seventeen donors' levels were 0.19 eV from measured ones on average, but the six deeper than 0.1 eV were 0.4 off and the worst 1.7."}, "notes": ["VASP then ran DD-RSH-CAM on four of the defect's structures and on the perfect cell, with the atoms held. Those are the states that were stable in r²SCAN or might become so, and the hybrid hasn't tested any other charge. The valence-band top is the perfect cell's highest level, moved by r²SCAN's step from its k-point to the true top, and the gap of 8.7 eV is DD-RSH-CAM's by our DFT code. DD-RSH-CAM's share of exact exchange falls from 100% at short range to 30% at long range, which is the inverse of the crystal's electronic permittivity, and is half way between at 0.3 Å.", "Only the nearest neighbours are listed, so longer bonds may be left out.", "In our tests on nine oxides of Zn, Cd or main-group metals, DD-RSH-CAM's gap was always wider than the measured one, by 0.7 eV on average. So this gap may be too wide, and levels may lie nearer one edge or both than is given.", "The remaining notes are on the crystal's structure and ground state.", "The gap in r²SCAN is typically 20 to 30% too narrow, by our tests."], "caution": "Some of these results are doubtful; see the notes after them.", "values": {"host_band_gap_eV": 8.72, "stable_charges": [1, -1], "transition_levels": [{"charges": "+1/-1", "above_valence_band_eV": 7.68, "below_conduction_band_eV": 1.04}]}, "structure": {"cell": {"a": 4.816, "c": 26.233}, "sites": [["Ga", "6c", 0, 0, 0.0722], ["Al", "6c", 0, 0, 0.1751], ["Al", "6c", 0, 0, 0.3246], ["Al", "6c", 0, 0, 0.4272], ["O", "18f", 0.0011, 0.3114, 0.1259], ["O", "18f", 0.0115, 0.7051, 0.3746]], "relaxed_in": "r²SCAN", "starting_structure": "an ordered model of a disordered alloy, made by putting other elements into a structure from the Materials Project or the Crystallography Open Database and relaxing it with the learned potential PET-OMat"}, "ground_state": {"method": "r²SCAN", "program": "our DFT code", "energy_above_hull_meV_per_atom": 13, "magnetic_order": "none"}, "notes_on_the_results": {"notes": ["Charges from +1 to −1 were calculated, in a supercell of 80 atoms whose images lie 9.6 Å apart. There, at one mean-value k-point, away from Γ, VASP relaxed eleven defect structures with PBEsol, and then, with r²SCAN, the best at each charge that the defect held. A relaxation stops, often at its first step in the second functional, once it is predicted to gain under 4 meV more in the first or 8 meV in the second, and that gain is counted. One that runs out of steps may have up to 50 meV left. The size correction (after Kumagai and Oba) uses a static permittivity of 10.0 to 12.8 by axis. Of three sites it is on the one that is lowest at a charge of +1, by 0.05 and 0.18 eV in PBEsol. Its other charges were started only there, and on another site its levels may differ.", "As the Fermi level rises through the gap, the defect's charge goes from +1 to −1. (+1/−1) lies 7.68 eV above the valence-band top and 1.04 eV below the conduction-band bottom. It takes more than one electron at once (negative U), and there the charge 0 lies 0.43 eV higher.", "Counting from the valence-band top, the study from r²SCAN's energies, in HSE06's gap of 6.9 eV, has (+1/0) at 6.17 eV; (0/−1) unsettled at 6.67 eV. That puts (+1/0) 0.71 eV below HSE06's conduction-band bottom. That study's energy at a charge of 0 isn't plain r²SCAN's, whose self-interaction tends to spread a carrier. The trapped electron's energy is taken from its orbital, as calculated in the same structure without that carrier. Not all of that study's levels are settled.", "At a charge of +1, it has 6 O at 1.77 to 1.86 Å, where Al had 6 O at 1.86 to 1.95 Å. At a charge of −1, it has 6 O at 1.70 to 1.86 Å, where Al had 6 O at 1.86 to 1.95 Å.", "With self-interaction taken out, the study in r²SCAN traps an electron 0.71 eV from the conduction-band bottom, at a charge of 0. Methods can differ by half an eV or more on such a carrier, even on one structure."]}, "run_times": {"this_property": ["Our DFT code, r²SCAN DFPT permittivity and Born charges with their ground state (20 atoms, 50 k-points, 50-point k-mesh for the density and further k-points of its own for the field's response): 8 s on 16 vCPUs (AMD EPYC).", "Our DFT code, RPA@r²SCAN dielectric matrix at one q-point with its ground state (20 atoms, 4 k-points, 733 empty bands, 150 eV screening cutoff): 6 s on 16 vCPUs (AMD EPYC).", "Our DFT code, DD-RSH-CAM single point (20 atoms, 32 k-points): 18 s on 16 vCPUs (AMD EPYC).", "Our DFT code, DD-RSH-CAM's screened stand-in single point with band energies (20 atoms, 32 k-points, bands at 1 k-point): 27 s on 16 vCPUs (AMD EPYC).", "Our DFT code, r²SCAN single point (20 atoms, 50 k-points): 4 s on 4 vCPUs (AMD EPYC 9R45).", "Our DFT code, HSE06 single point with band energies (20 atoms, 32 k-points, bands at 1 k-point): 32 s on 16 vCPUs (AMD EPYC).", "Our DFT code, r²SCAN single point with band energies (20 atoms, 108 k-points, bands at 4 k-points): 10 s on 4 vCPUs (AMD EPYC).", "Our DFT code, r²SCAN DFPT Γ-point phonons, permittivity and Born charges with their ground state (20 atoms, 50 k-points, 50-point k-mesh for the density and further k-points of its own for the field's response): 23 s on 16 vCPUs (AMD EPYC).", "pydefect, finite-size charge corrections, 17 runs: 1 to 3 s each on 4 vCPUs, summing to 34 s.", "Its runs, timed or not, include those on the perfect crystal, and the semilocal search for the defect's structures."]}}